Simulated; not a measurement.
{"formula": "C12H15F3N4O2Sn", "space_group": "P-1", "property": "refractive index and optical absorption", "method": {"name": "r²SCAN+rVV10 by independent particles, moved to HSE06's gap, without excitons, local fields, phonons or spin–orbit coupling", "program": "dft", "known_error": "In our tests on three crystals of molecules or rare-gas atoms the refractive index was 6 to 9% too high, partly because their relaxed cells are denser than the measured ones."}, "notes": ["Local fields, which are strong in a molecule or a molecular ion, would lower the index most along its bonds, and can halve the birefringence, though they hardly changed a carbonate's.", "The onsets rest on HSE06's gap, which is too narrow in such crystals, and leave out excitons, which lower a real edge and so take back much of that error, or reverse it. In our two tests, that gap lay 0.3 and 0.4 eV above the measured edge of absorption.", "Coordinates of k are in the reciprocal axes of the conventional cell.", "The remaining notes are on the crystal's structure and ground state.", "In a crystal of molecules, the gap in r²SCAN+rVV10 was typically 35 to 45% narrower than by G₀W₀ in our tests."], "caution": "The crystal's structure or ground state is in some doubt; see the notes after the results.", "values": {"refractive_index_at_long_wavelengths": 1.67, "electronic_permittivity": 2.79, "refractive_index_at_589_nm": 1.7, "refractive_index_at_589_nm_by_polarisation": {"at 36° from c": 1.62, "at 47° from a": 1.69, "at 5° from b": 1.78}, "birefringence_at_long_wavelengths": 0.152, "birefringence_at_589_nm": 0.165, "abbe_number": 38, "onset_of_direct_absorption_at_1_per_μm_eV": 5.35, "onset_above_band_gap_eV": 0.06, "onset_of_direct_absorption_at_10_per_μm_eV": 5.67, "direct_absorption_at_589_nm_per_μm": 0, "efficiency_of_an_ideal_solar_cell_0.5_μm_thick_by_direct_absorption_percent": 0.0}, "structure": {"cell": {"a": 8.039, "b": 8.331, "c": 11.594, "alpha": 108.24, "beta": 100.47, "gamma": 105.69}, "sites": [["Sn", "2i", 0.1371, 0.0166, 0.2298], ["C", "2i", 0.1331, 0.4026, 0.244], ["C", "2i", 0.204, 0.5197, 0.8588], ["C", "2i", 0.2039, 0.6914, 0.8474], ["C", "2i", 0.2329, 0.738, 0.4961], ["C", "2i", 0.2554, 0.5638, 0.4855], ["C", "2i", 0.2604, 0.344, 0.167], ["C", "2i", 0.2688, 0.9716, 0.8502], ["C", "2i", 0.3069, 0.3281, 0.5181], ["C", "2i", 0.3221, 0.5077, 0.5789], ["C", "2i", 0.3515, 0.2011, 0.5728], ["C", "2i", 0.3449, 0.8479, 0.873], ["C", "2i", 0.3594, 0.1602, 0.8661], ["O", "2i", 0.2549, 0.1792, 0.1404], ["O", "2i", 0.3608, 0.4561, 0.1405], ["N", "2i", 0.0504, 0.7223, 0.8088], ["N", "2i", 0.0886, 0.8932, 0.8108], ["N", "2i", 0.2055, 0.4211, 0.3738], ["N", "2i", 0.2369, 0.2772, 0.3931], ["H", "2i", 0.093, 0.7296, 0.4898], ["H", "2i", 0.1331, 0.5334, 0.2446], ["H", "2i", 0.1261, 0.4026, 0.771], ["H", "2i", 0.1466, 0.4999, 0.9339], ["H", "2i", 0.2304, 0.1205, 0.5867], ["H", "2i", 0.2678, 0.7819, 0.4215], ["H", "2i", 0.2771, 0.1977, 0.801], ["H", "2i", 0.32, 0.8411, 0.5876], ["H", "2i", 0.3425, 0.5227, 0.8826], ["H", "2i", 0.3774, 0.5892, 0.6789], ["H", "2i", 0.3795, 0.2528, 0.9623], ["H", "2i", 0.3989, 0.1092, 0.5088], ["H", "2i", 0.454, 0.2748, 0.6646], ["H", "2i", 0.4866, 0.8687, 0.9021], ["H", "2i", 0.4905, 0.1766, 0.8487], ["F", "2i", 0.0242, 0.9003, 0.3322], ["F", "2i", 0.0388, 0.8036, 0.0741], ["F", "2i", 0.3614, -0.0226, 0.2838]], "relaxed_in": "r²SCAN+rVV10", "starting_structure": "a measured one from the Crystallography Open Database"}, "ground_state": {"method": "r²SCAN+rVV10", "program": "dft", "energy_above_hull_meV_per_atom": 226, "magnetic_order": "none"}, "notes_on_the_results": {"notes": ["Every transition is moved up by 0.98 eV, which makes the least direct gap 5.29 eV, as in HSE06. That is also its band gap.", "The transition across r²SCAN+rVV10's least direct gap, at the zone-boundary point k = (0.5, −0.5, 0.5), is forbidden or nearly so: its Kane energy 2|p|²/m is under 0.01 eV. The first transition at that point whose mean Kane energy is 1 eV or more lies 0.37 eV higher.", "Some polarisation reaches 1 per μm at 5.31 eV, and at 5.69 eV all of them do, a spread of 0.38 eV. The first polarisation lies at 48° from b and the last at 36° from b, 82° apart.", "Up to 12 eV, the mean ε₂, smoothed by 0.1 eV, has peaks of 4.1 at 6.0 eV, 1.3 at 7.2 eV and 2.5 at 8.2 eV.", "The remaining notes are on the crystal's structure and ground state.", "The crystal's relaxation moved far from the starting structure."]}, "run_times": {"this_property": ["HSE06 single point with band energies (74 atoms, 12 k-points, bands at 6 k-points): 50 s on 32 vCPUs (Intel Xeon).", "r²SCAN+rVV10 single point with independent-particle optics (74 atoms, 36 k-points, 300 bands, k·p interpolation between the k-points): 1.9 min on 16 vCPUs (Intel Xeon).", "r²SCAN+rVV10 single point with independent-particle optics (74 atoms, 36 k-points, 1 k-point for the optics, 109 empty bands): 30 s on 16 vCPUs (AMD EPYC).", "Together these used 66 vCPU-minutes."]}}